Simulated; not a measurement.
{"formula": "CaTaO2N", "space_group": "Pmc2_1", "property": "an insulator's gap by self-consistent GW, the same whatever the starting functional", "method": {"name": "QSGW, starting from the crystal as relaxed in r²SCAN", "program": "VASP 6.6.1; our DFT code", "as_run": ["QSGW, by VASP on top of our DFT code's G₀W₀, on the structure that r²SCAN relaxed in our DFT code, without spin–orbit coupling or phonons. Starting from HSE06, the levels and orbitals are iterated in both G and the screening."], "by_quantity": ["band gap, least direct gap: QSGW"], "in_general": "Quasiparticle self-consistent GW iterates the levels and orbitals until they reproduce themselves, so it doesn't depend on the starting functional. Its screening lacks the attraction between electrons and holes and is too weak, so its gaps were 0.55 eV wider than measured ones on average over 154 crystals (Großmann and colleagues, 2025). Spin–orbit coupling and phonons, which both narrow gaps, are left out. Our DFT code calculates the first step and VASP the further cycles. Our own scripts extrapolate the first step in plane waves and k-points, add the cycles' change, corrected for their coarse mesh, and interpolate onto denser bands.", "caveats": ["The real crystal has O and N mixed. This is an ordered model of it."]}, "notes": ["QSGW, by VASP on top of our DFT code's G₀W₀, on the structure that r²SCAN relaxed in our DFT code, without spin–orbit coupling or phonons. Starting from HSE06, the levels and orbitals are iterated in both G and the screening."], "structure": {"cell": {"a": 7.788, "b": 5.559, "c": 5.667}, "sites": [["Ca", "2a", 0, 0.2352, 0], ["Ca", "2b", 0.5, 0.2565, 0.0825], ["Ta", "4c", 0.2543, 0.2645, 0.5469], ["O", "2a", 0, 0.329, 0.5475], ["O", "2b", 0.5, 0.1531, 0.5026], ["O", "4c", 0.2034, 0.0378, 0.2348], ["N", "4c", 0.2953, 0.4643, 0.8154]], "relaxed_in": "r²SCAN", "starting_structure": "a calculated one from the Materials Project"}, "values": {"band_gap_by_QSGW_in_eV": 3.55, "least_direct_gap_by_QSGW_in_eV": 3.61}, "notes_on_the_results": {"notes": ["Band gap by QSGW: 3.55 eV, indirect, from the zone-boundary point k = (0.5, 0, 0) to Γ. The least direct gap is 3.61 eV, at Γ. Other k-points, in another valley or along a flat band, lie so near an edge in energy that whether the gap is direct is too close to tell. Taken at face value, the valence band is 0.01 eV lower at a point near k = (0.33, 0.22, 0) than at the zone-boundary point k = (0.5, 0, 0). Here k is in the reciprocal axes of the conventional cell.", "Between the two edge states HSE06 gives a gap of 2.68 eV, one step of GW from it gives 3.16 and QSGW gives 3.55.", "Spin–orbit coupling narrows r²SCAN's gap by 0.05 eV, which isn't included."], "on_the_method": {"caveats": ["The numerical error is about ±0.13 eV, its largest part from interpolating between the mesh's k-points."], "uncertainty_of_the_calculation": {"band gap": "0.13 eV"}}}, "run_times": {"this_calculation": ["Our DFT code, G₀W₀@HSE06 quasiparticle energies with their ground state (20 atoms, 8 k-points, 637 bands, 100 eV screening cutoff): 79 s on 4 vCPUs (AMD EPYC).", "Our DFT code, G₀W₀@HSE06 quasiparticle energies with their ground state (20 atoms, 32 k-points, 637 bands, 100 eV screening cutoff): 1.9 min on 16 vCPUs (AMD EPYC).", "Our DFT code, G₀W₀@r²SCAN quasiparticle energies with their ground state, 3 runs (20 atoms, 2 k-points): from 12 s (637 bands, 100 eV screening cutoff) to 35 s (1,289 bands, 165 eV screening cutoff) on 4 vCPUs (AMD EPYC), summing to 68 s.", "Our DFT code, G₀W₀@r²SCAN quasiparticle energies with their ground state (20 atoms, 2 k-points, 2,444 bands, 260 eV screening cutoff): 62 s on 16 vCPUs (Intel Xeon).", "Our DFT code, r²SCAN single point with band energies, 2 runs (20 atoms, 36 k-points): 10 s (bands at 2 k-points) and 11 s (bands at 5 k-points) on 4 vCPUs (AMD EPYC).", "Our DFT code, r²SCAN+SOC single point with band energies (20 atoms, 36 k-points, with a search for the band edges over many further k-points): 21 s on 16 vCPUs (AMD EPYC)."]}}